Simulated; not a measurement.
{"material": "amorphous Ni₈₀Al₂₀", "nominal_atomic_percent": {"Al": 20.0, "Ni": 80.0}, "how_its_cells_were_made": "The learned potential PET-MAD-S 1.6 cooled 6 melts of about 100 atoms (starting temperature 1700 to 1900 K) at 20 to 190 K/ps, with its pressure corrected to DFT's, to 45% of their starting temperature, and then to 300 K in a few ps. VASP, in r²SCAN at one k-point, with collinear spin from a ferromagnetic start, then relaxed each glass's atoms and volume at 0 K. So fast a quench leaves more disorder than a real glass has, and the composition may really crystallise or unmix.", "cell": "Number 4 of 4. One cell's values scatter about the glass's.", "atoms_in_the_cell": {"Al": 20, "Ni": 80}, "structure": {"method": "A learned potential's quench, relaxed in r²SCAN by VASP.", "cubic_cell_side_angstrom": 10.386, "positions_angstrom": {"Al": [[6.62, 6.18, 5.6], [5.64, 5.16, 3.28], [7.97, 3.45, 2.09], [1.66, 3.91, 3.12], [5.79, 0.5, 0.6], [9.99, 8.62, 6.93], [2.81, 2.97, 9.31], [1.81, 10.24, 3.95], [6.83, 1.95, 6.33], [0.04, 8.97, 9.85], [1.6, 2.04, 7.16], [9.66, 1.54, 0.25], [9.11, 6.75, 4.26], [3.96, 8.41, 6.63], [4.77, 5.85, 7.65], [2.94, 7.26, 1.31], [8.89, 0.27, 5.39], [1.05, 4.97, 9.31], [3.88, 0.13, 8.75], [10.05, 4.31, 4.89]], "Ni": [[7.02, 7.24, 3.32], [3.06, 4.25, 7.32], [0.7, 0.17, 6.08], [5.11, 4.09, 5.73], [1.83, 9.17, 8.08], [4.94, 8.49, 0.68], [5.75, 8.41, 4.93], [6.18, 7.88, 7.28], [10.15, 2.63, 2.44], [7.69, 10.19, 7.37], [5.97, 9.45, 2.62], [7.83, 4.81, 4.02], [2.78, 2.89, 5.36], [10.35, 8.7, 4.36], [9.7, 2.39, 6.52], [1.14, 0.46, 1.39], [1.66, 5.24, 1.18], [8.17, 9.31, 3.42], [10.29, 6.78, 8.36], [6.78, 4.54, 10.09], [0.24, 2.81, 8.83], [2.4, 6.61, 7.37], [0.73, 2.1, 4.6], [9.46, 4.06, 0.29], [9.23, 9.8, 1.36], [5.01, 5.76, 1.07], [4.12, 3.4, 3.55], [1.57, 0.87, 9.42], [2.56, 1.76, 2.82], [0.68, 4.56, 7.0], [4.25, 2.18, 7.42], [6.63, 0.32, 4.59], [4.93, 1.21, 2.78], [8.21, 8.17, 8.59], [1.86, 7.25, 9.62], [4.0, 7.86, 8.95], [6.13, 1.22, 8.63], [0.03, 6.67, 0.53], [8.62, 2.38, 4.33], [9.97, 0.46, 3.27], [5.71, 3.12, 1.66], [6.1, 6.91, 9.68], [4.77, 7.5, 2.88], [5.41, 10.27, 6.71], [3.47, 5.35, 9.65], [9.93, 0.41, 8.18], [6.14, 3.63, 7.94], [8.04, 10.38, 9.77], [3.43, 1.29, 0.63], [2.59, 9.36, 0.05], [0.98, 6.47, 3.29], [8.28, 2.2, 8.37], [9.04, 4.49, 8.35], [9.76, 5.07, 2.43], [6.02, 9.29, 9.12], [7.96, 8.4, 5.67], [9.15, 7.55, 2.12], [7.36, 2.28, 0.1], [4.2, 6.45, 5.19], [6.4, 2.82, 3.96], [8.89, 6.25, 6.58], [0.6, 6.64, 5.72], [4.17, 9.9, 4.41], [2.69, 7.94, 3.75], [7.58, 1.03, 2.32], [1.32, 2.83, 0.71], [3.44, 9.73, 2.18], [7.87, 4.04, 6.26], [3.52, 3.79, 1.24], [2.25, 5.14, 5.14], [8.44, 6.26, 9.9], [7.13, 5.76, 7.97], [3.3, 5.62, 3.02], [4.7, 1.66, 5.14], [1.87, 8.54, 5.8], [5.02, 2.9, 9.86], [0.98, 8.61, 2.04], [3.04, 0.32, 6.34], [7.38, 8.38, 0.74], [7.49, 5.78, 1.6]]}}, "density": {"method": "The volume that VASP's r²SCAN gave after the learned potential's quench.", "known_error": "Against 31 measured amorphous metals it was 3% high on average, and its root-mean-square error in a change was 9%.", "g_per_cm3": 7.76}}